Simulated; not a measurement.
{"material": "P4₁2₁2 SiO₂(101) on P-6m2 WN(0001)", "what": "A dielectric film's permittivity, and the inverse capacitance of its ideal interface, calculated in r²SCAN+rVV10", "check_against_measurements": "The interface capacitance from this method failed its check against measurements, so it is only an ideal, abrupt interface's and shouldn't be taken for a real device's. On six measured capacitors it did worse than guessing, being about 60 m²/F too low for two of amorphous Al₂O₃, for which sapphire stood in, and from 7 too low to 9 too high for the others. The permittivities were far better than guessing, but also missed the bars that were set beforehand: the static one through a few crystals with soft modes, and the electronic one narrowly.", "cell": {"method": "Both lattices are from r²SCAN+rVV10 in VASP, and the electrode is strained to fit the film. This is the pair's smallest fit, whose faces needn't be those that would grow. The learned potential PET-MAD, with D3's dispersion, relaxed 32 placings and chose the endings and how the two lie. r²SCAN+rVV10 in our DFT code then relaxed the stack to 0.01 eV/Å, within any symmetry that it nearly had, and with the electrode's last 3 Å held where that potential left it. The DFT runs have no spin. It wasn't searched for unstable modes, and nothing tests whether the two would react.", "film": {"bulk_lattice_lengths_A": [4.954, 4.954, 6.855], "atoms": 72, "thickness_between_outer_atoms_A": 23.0, "plane_at_the_interface_before_relaxing": "1 O"}, "electrode": {"bulk_lattice_lengths_A": [2.845, 2.845, 2.888], "atoms": 48, "thickness_between_outer_atoms_A": 9.9, "plane_at_the_interface_before_relaxing": "6 W", "strain_in_the_plane": "+0.5% and −0.9%"}, "shortest_distance_across": "2.17 Å, from the electrode's W to the film's O"}, "definitions": "The permittivity is along the film's normal. For a film of thickness t, 1/C per area is t/(ε ε₀) plus this one interface's inverse capacitance, and a capacitor's other interface adds its own. t counts from where the film would begin if all its atoms had the density of its middle, and each Å by which that plane is moved into the film adds 11.29/ε m²/F. A negative value only means that the film acts thinner than t. The added oxide thickness is the same quantity in Å of SiO₂. The electrode's imperfect screening is included. A small part of that, the Fermi level's rise within its bands, was worked out from its levels outside the program. Here t counts from 1.22 Å above the electrode's highest atom. Our DFT code's own output counts t from the input's dielectric_boundary, midway between the two sides, and lacks that small part, so it prints another value.", "with_relaxed_ions": {"method": "r²SCAN+rVV10, on 5×3 k-points with 0.15 eV of Gaussian smearing. A charged sheet over the film draws in 3×10¹² electrons per cm², and the values come from a straight line through the potential's change in the film. The ions relax in its field, at 0 K, with the film free along its normal and in shear but clamped in its plane. Constant forces cancel those that the first relaxation left.", "program": "Our DFT code (PAW, 500 eV)", "known_error": "The permittivity was a median of 4% from measurements at room temperature, on 39 crystals, but four of the five measured above 30 came out 18 to 110% too high. The inverse capacitance failed its check, and in trials on about 40 stacks a thicker film, a tighter relaxation or an electrode's finer k-mesh moved it by up to 0.8 m²/F, but for one that then fell into another structure.", "warnings": ["Some of these results are doubtful; see the notes after them."], "errors_from_the_lines_bend_and_any_leak_alone": {"permittivity": 0.1, "inverse_capacitance_m2_per_F": 0.8}, "static_permittivity": 4.08, "inverse_interface_capacitance_m2_per_F": -1.4, "added_oxide_thickness_A": -0.5, "notes_on_the_results": {"warnings": ["The gate stack's results may be inaccurate because the permittivity varies by 2.4% near the middle of the film. Use a thicker film of one material."]}}, "with_frozen_ions": {"method": "r²SCAN+rVV10, on 5×3 k-points with 0.15 eV of Gaussian smearing. A charged sheet over the film draws in 3×10¹² electrons per cm², and the values come from a straight line through the potential's change in the film. The ions are frozen.", "program": "Our DFT code (PAW, 500 eV)", "known_error": "The permittivity was 5% too high on average, against 36 measured crystals. This inverse capacitance wasn't compared with measurements. A k-mesh twice as fine moved it by up to 0.3 m²/F on ten electrodes. VASP repeated it within 0.5 on five of the six stacks that had a value in both codes.", "warnings": ["Some of these results are doubtful; see the notes after them."], "errors_from_the_lines_bend_and_any_leak_alone": {"permittivity": 0.03, "inverse_capacitance_m2_per_F": 0.7}, "electronic_permittivity": 2.25, "inverse_interface_capacitance_m2_per_F": -1.5, "added_oxide_thickness_A": -0.5, "notes_on_the_results": {"warnings": ["The gate stack's results may be inaccurate because the permittivity varies by 1.1% near the middle of the film. Use a thicker film of one material."]}}, "bulk_crystal": {"method": "The dielectric response of the film's bulk crystal in r²SCAN+rVV10, along the film's normal, at 0 K and in a fixed cell", "program": "our DFT code", "known_error": "Against measurements, the electronic value was 5% too high on average (41 crystals). The static one was a median of 5% off (43), but up to 60% too high where a mode is soft, and over three times too high in rutile.", "pressure_at_this_lattice_GPa": -0.6, "static_permittivity": 4.01, "electronic_permittivity": 2.25}, "structure": {"about": "As relaxed above. The first 72 atoms are the film's.", "cell_in_the_plane_A": [[4.954, 0.0], [0.0, 8.458]], "symbols": "O Si O O Si O O Si O O Si O O Si O O Si O O Si O O Si O O Si O O Si O O Si O O Si O O Si O O Si O O Si O O Si O O Si O O Si O O Si O O Si O O Si O O Si O O Si O O Si O N W N W N W N W N W N W N W N W N W N W N W N W N W N W N W N W N W N W N W N W N W N W N W N W", "positions_A": "5.00 2.63 40.32; 5.04 3.76 39.27; 4.67 5.36 39.67; 1.56 3.98 38.54; 2.06 8.55 39.39; 5.62 7.87 39.24; 3.16 7.58 39.96; 4.36 6.80 39.12; 4.05 3.46 37.95; 2.47 1.43 38.76; 2.56 2.89 37.94; 3.87 6.88 37.59; 2.11 2.42 36.47; 3.95 6.64 35.99; 3.43 7.99 35.27; 0.51 6.30 35.55; 1.44 2.40 35.02; 5.00 1.59 35.03; 2.51 1.67 34.04; 3.82 0.76 34.30; 2.97 5.43 35.57; 1.11 3.90 34.51; 1.58 5.42 34.72; 4.33 8.66 32.88; 1.81 6.08 33.26; 4.88 0.80 31.48; 5.00 2.40 31.58; 1.39 0.23 31.20; 2.11 5.43 31.81; 5.69 4.89 31.17; 3.21 4.25 31.95; 4.49 3.83 31.05; 3.86 8.84 30.29; 2.78 6.51 30.83; 2.49 7.99 30.26; 4.02 3.76 29.50; 1.93 7.90 28.76; 4.49 3.82 27.96; 4.93 5.31 27.53; 0.79 2.80 27.78; 1.97 7.97 27.16; 5.44 7.69 26.58; 2.97 6.86 26.57; 4.50 6.39 26.40; 3.24 3.44 27.01; 2.42 0.99 26.71; 1.96 2.53 26.69; 4.68 5.75 24.93; 1.39 2.93 25.23; 4.24 6.12 23.42; 3.77 7.66 23.36; 0.55 5.93 22.44; 0.96 2.26 23.83; 4.40 1.72 23.92; 1.91 0.99 23.49; 3.44 0.74 23.06; 3.03 5.14 23.00; 1.11 3.37 22.67; 1.69 4.79 22.19; 3.65 1.09 21.51; 2.03 4.74 20.62; 3.74 0.76 19.94; 3.23 2.01 19.08; 0.31 0.35 19.60; 1.30 4.78 19.18; 4.90 3.93 19.21; 2.44 4.25 18.11; 3.86 3.22 18.14; 2.79 7.94 19.58; 0.88 6.31 18.82; 1.35 7.85 18.86; 1.46 8.36 17.28; 1.44 2.86 6.00; 4.75 2.86 7.13; 1.45 2.86 8.67; 4.76 2.86 10.06; 1.44 2.86 11.47; 4.78 2.84 12.94; 1.45 2.88 14.41; 4.68 2.88 15.85; 1.44 5.68 6.00; 4.75 5.68 7.13; 1.45 5.68 8.67; 4.76 5.67 10.05; 1.44 5.67 11.49; 4.78 5.67 12.94; 1.47 5.64 14.39; 4.72 5.66 15.74; 3.91 4.27 6.00; 2.27 4.27 7.13; 3.93 4.27 8.67; 2.29 4.27 10.06; 3.93 4.27 11.48; 2.24 4.26 12.96; 3.87 4.25 14.39; 2.23 4.28 15.92; 1.44 0.04 6.00; 4.75 0.04 7.13; 1.45 0.04 8.67; 4.76 0.04 10.05; 1.44 0.04 11.48; 4.73 0.04 12.92; 1.43 0.06 14.28; 4.83 0.03 15.74; 3.91 7.09 6.00; 2.27 7.09 7.13; 3.93 7.09 8.67; 2.27 7.09 10.05; 3.91 7.08 11.49; 2.26 7.06 12.93; 3.91 7.09 14.32; 2.31 7.10 15.73; 3.91 1.45 6.00; 2.27 1.45 7.13; 3.93 1.45 8.67; 2.27 1.44 10.04; 3.91 1.45 11.49; 2.27 1.49 12.93; 3.90 1.44 14.37; 2.25 1.38 15.78"}, "run_times": ["structure search with the learned potential PET-MAD and D3 (120 atoms): 307 s on 16 vCPUs (AMD EPYC).", "r²SCAN+rVV10 relaxation of the stack in our DFT code (120 atoms): 1,365 s on 16 vCPUs (AMD EPYC).", "r²SCAN+rVV10 gating of the stack with frozen ions in our DFT code (120 atoms): 425 s on 16 vCPUs (AMD EPYC).", "r²SCAN+rVV10 gating of the stack with relaxed ions in our DFT code (120 atoms): 3,466 s on 32 vCPUs (AMD EPYC).", "r²SCAN+rVV10 dielectric response of the bulk crystal in our DFT code (12 atoms): 39 s on 16 vCPUs (AMD EPYC)."]}